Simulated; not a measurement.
{"formula": "Sc2AgSn", "space_group": "P4/mmm", "property": "relaxed structure and formation energy", "method": {"name": "r²SCAN", "program": "dft", "known_error": "On alloys and other crystals with few anions or none in our tests, it missed measured formation enthalpies by 0.05 eV per atom and volumes by 1.5% on average. Its competing phases and elements may have used any of our builds. Put on one zero, their energies agreed within 0.13 meV per atom in nine of ten, but about one magnetic run in fifty ended in another state."}, "notes": ["A learned potential took the relaxation's first steps, and DFT finished it. No distortion of lower symmetry was looked for, except any that an order of spins or orbitals brings, so the crystal may be unstable against one.", "The values with spin–orbit coupling rest on a further run, with no atom moved and the spins started along c. All the others leave it out.", "The hull is built from a list of measured and predicted phases of these elements, in the same method. Most of those were relaxed by a learned potential and then loosely by DFT, which in a few left the potential's cell as it was.", "In our tests the cohesive energies of 22 transition metals missed by 0.4 eV per atom on average, and a compound carries its elements' errors in proportion.", "The states at the Fermi level are averaged over about 0.1 eV.", "The formation energy is relative to hcp Sc (ferromagnetic in r²SCAN, unlike the real metal; the moments lower that metal by about 40 meV per Sc atom), fcc Ag and grey Sn.", "Our list of phases has no other structure of this formula, so none was compared.", "r²SCAN puts grey tin, the reference for Sn, about 0.1 eV per atom too far below white tin, the metal (against the real difference in Mehl et al., arXiv:2010.07168). So a metal's formation energy can be about 0.1 eV too high for each Sn atom, as our fit to measured intermetallics also finds, with a wide scatter. That changes its energy above the hull only where elemental Sn is a competing phase.", "r²SCAN can give a metal moments that are too large, or that the real one lacks, and can choose the wrong order."], "caution": "Some of these results are doubtful; see the notes after them.", "structure": {"cell": {"a": 4.609, "c": 4.001}, "sites": [["Sc", "2e", 0, 0.5, 0.5], ["Ag", "1a", 0, 0, 0], ["Sn", "1c", 0.5, 0.5, 0]], "relaxed_in": "r²SCAN", "before_relaxation": {"source": "a calculated one from the Alexandria database", "space_group": "P4/mmm", "cell": {"a": 4.664, "c": 3.946}, "sites": [["Sc", "2e", 0, 0.5, 0.5], ["Ag", "1a", 0, 0, 0], ["Sn", "1c", 0.5, 0.5, 0]]}}, "values": {"formation_energy_eV_per_atom": -0.491, "energy_above_hull_meV_per_atom": 86, "cohesive_energy_eV_per_atom": 4.04, "band_gap_eV": 0.0, "states_at_fermi_level_per_eV_per_atom": 0.67, "unenhanced_sommerfeld_coefficient_mJ_per_K2_per_mol_of_atoms": 1.57, "density_g_per_cm3": 6.18, "volume_Å3_per_atom": 21.25, "magnetic_order": "antiferromagnetic", "kind_of_order_is_decided_in_this_method": false, "net_moment_μB_per_formula_unit": 0.0, "formation_energy_with_spin_orbit_eV_per_atom": -0.492, "band_gap_with_spin_orbit_eV": 0.0, "states_at_fermi_level_with_spin_orbit_per_eV_per_atom": 0.67, "dimensions_of_bonding": 3, "is_polar": false, "nearest_neighbours_Å": {"Sc–Ag": 3.05, "Sc–Sn": 3.05}, "neighbours": {"Sc": "4 Ag at 3.05 Å, 4 Sn at 3.05 Å and 4 Sc at 3.26 Å [cuboctahedron]", "Ag": "8 Sc at 3.05 Å and 4 Sn at 3.26 Å [cuboctahedron]", "Sn": "8 Sc at 3.05 Å and 4 Ag at 3.26 Å [cuboctahedron]"}, "lowest_mixture_of_other_formulas": [{"formula": "Sc5Sn3", "space_group": "P6_3/mcm", "share_of_atoms": 0.667, "formation_energy_eV_per_atom": -0.753, "structure_is_from": "the Materials Project"}, {"formula": "ScAg4", "space_group": "I4/m", "share_of_atoms": 0.208, "formation_energy_eV_per_atom": -0.187, "structure_is_from": "the Materials Project"}, {"formula": "ScAg2", "space_group": "I4/mmm", "share_of_atoms": 0.125, "formation_energy_eV_per_atom": -0.292, "structure_is_from": "the Materials Project"}], "energy_above_that_mixture_meV_per_atom": 86}, "notes_on_the_results": {"notes": ["The magnetic order is undecided, since the lowest states are too close to rank with confidence."]}, "run_times": {"relaxation_and_ground_state": ["The learned potential PET-MAD, first guess at the structure, which DFT may not use (4 atoms): 10 s on 4 vCPUs (AMD EPYC).", "r²SCAN single point, 11 runs: from 7 s (4 atoms, 500 k-points, light settings) to 43 s (8 atoms, 288 k-points, spin-polarised, light settings) on 4 vCPUs (Intel Xeon), summing to 3.0 min.", "r²SCAN single point, 2 runs (spin-polarised): 11 s (8 atoms, 1,200 k-points) and 13 s (16 atoms, 126 k-points, light settings) on 16 vCPUs.", "r²SCAN relaxation (4 atoms, 432 k-points, spin-polarised, 5 steps): 19 s on 4 vCPUs (Intel Xeon).", "r²SCAN relaxation (4 atoms, 2,400 k-points, spin-polarised, 5 steps): 23 s on 16 vCPUs (Intel Xeon).", "r²SCAN single point with band energies (8 atoms, 1,200 k-points, bands at 144 k-points, spin-polarised): 43 s on 16 vCPUs (Intel Xeon).", "r²SCAN single point with density of states (8 atoms, 128 k-points, 1,024-point k-mesh for the density of states, spin-polarised): 19 s on 16 vCPUs (Intel Xeon).", "r²SCAN+SOC single point with density of states (8 atoms, 128 k-points, 1,024-point k-mesh for the density of states): 39 s on 16 vCPUs (Intel Xeon).", "Together these used 53 vCPU-minutes."]}}